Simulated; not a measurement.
{"formula": "LaTmO3", "space_group": "Pnma", "property": "lattice thermal conductivity", "of": {"temperature_K": 300}, "method": {"name": "the phonons' Boltzmann equation with three-phonon, four-phonon and isotope scattering, and wave-like tunnelling between branches, on forces from r²SCAN", "program": "Our DFT code, phono3py 4.13 and FourPhonon 1.3, with our own scripts for the force constants", "known_error": "In our test of r²SCAN near 300 K on 7 crystals with such strongly damped phonons, it was typically a factor of 1.4 from the measured value, and mostly too low."}, "notes": ["The crystal is taken as perfectly ordered, and any mixing of its elements on one kind of site, as in a solid solution, would usually lower the conductivity, and greatly if their masses differ widely.", "The conductivity is a mean over directions, for the perfect lattice as it is at 0 K, whether or not that survives to this temperature.", "The force constants were fitted to the forces in 70 randomly displaced supercells, with Born charges found by perturbation theory in our DFT code with r²SCAN.", "The strongest bonds set the cubic forces' share, which says little of a loosely held atom.", "The carriers' medians are weighted by the heat that each mode carries, and that of the free path needn't be the product of the other two. These medians follow whichever modes still carry the heat, so more scattering can raise them.", "Branches are counted from the lowest at each wavevector.", "The phonons' mesh has 315 wavevectors, and a listed mode's share of the heat is that of all its equivalent wavevectors together. The modes nearest Γ also stand for the longer waves that the mesh misses, so their shares, and those of the lowest frequencies, depend on the mesh. The four-phonon rates are sampled at random, so the lifetime and share of a mode that is scattered mostly that way can be far off.", "Tunnelling between branches is in the conductivity, and is left out of the shares of the heat and of the medians.", "The 4f levels of Tm, which scatter phonons and hold heat in a real crystal, are left out.", "An element's sites are numbered in the order in which the structure lists them.", "Wavevectors q are in the reciprocal axes of the conventional cell.", "Our tests of these vibrations against measurement had no crystal with a partly filled 4f shell in the core.", "The remaining notes are on the crystal's structure and ground state.", "Tm is calculated as trivalent, with its 4f electrons held in the core, so their moment and levels are left out. Its PAW file is pslibrary's, regenerated with an added f projector that was set by agreement with VASP.", "Tm's empty 4f level may really lie below the conduction band, and narrow the gap.", "The gap in r²SCAN is usually too narrow, unless a real 4f level lies inside it."], "caution": "Some of these results are doubtful; see the notes after them.", "structure": {"cell": {"a": 6.017, "b": 8.394, "c": 5.828}, "sites": [["La", "4c", 0.0487, 0.25, 0.4854], ["Tm", "4a", 0, 0, 0], ["O", "4c", 0.4485, 0.25, 0.6212], ["O", "8d", 0.196, 0.5645, 0.6944]], "relaxed_in": "r²SCAN", "starting_structure": "a calculated one from the Materials Project"}, "values": {"conductivity_W_per_m_K": 2.8, "conductivity_by_axis_W_per_m_K": {"a": 2.8, "b": 2.8, "c": 2.8}, "isotopically_pure_conductivity_W_per_m_K": 2.8, "conductivity_in_100_nm_grains_W_per_m_K": 2.0, "frequency_below_which_heat_is_carried_in_100_nm_grains_cm-1": {"50%": 62, "90%": 285}, "percent_of_heat_by_the_lowest_three_branches_in_100_nm_grains": 57, "lattice_thermal_diffusivity_mm2_per_s": 1.2, "isochoric_heat_capacity_MJ_per_m3_K": 2.37, "heat_carriers": {"median_free_path_nm": 36, "median_speed_km_per_s": 2.7, "median_lifetime_ps": 12, "percent_of_heat_capacity_that_carries_half_the_heat": 0.34}, "frequency_below_which_heat_is_carried_cm-1": {"50%": 48, "90%": 221}, "percent_of_heat_by_frequency_cm-1": {"0 to 50": 52, "50 to 100": 25, "100 to 150": 9, "150 to 200": 4, "200 to 250": 2, "250 to 300": 3, "300 to 350": 2, "over 350": 4}, "percent_of_heat_by_branch": {"1": 22, "2": 21, "3": 29, "4": 1, "5": 1, "6": 1, "7 to 60": 27}, "modes_that_carry_the_most_heat": [{"branch": 3, "at": "q = (1/7, 0, 0)", "equivalent_wavevectors": 2, "frequency_cm-1": 45, "speed_km_per_s": 5.5, "lifetime_ps": 29, "percent_of_heat": 6.8}, {"branch": 1, "at": "q = (0, 0, 1/9)", "equivalent_wavevectors": 2, "frequency_cm-1": 19, "speed_km_per_s": 3.0, "lifetime_ps": 110, "percent_of_heat": 5.4}, {"branch": 3, "at": "q = (0, 1/5, 0)", "equivalent_wavevectors": 2, "frequency_cm-1": 41, "speed_km_per_s": 4.8, "lifetime_ps": 25, "percent_of_heat": 4.5}, {"branch": 3, "at": "q = (1/7, 1/5, 0)", "equivalent_wavevectors": 4, "frequency_cm-1": 62, "speed_km_per_s": 5.2, "lifetime_ps": 13, "percent_of_heat": 4.2}, {"branch": 1, "at": "q = (0, 1/5, 0)", "equivalent_wavevectors": 2, "frequency_cm-1": 24, "speed_km_per_s": 2.9, "lifetime_ps": 60, "percent_of_heat": 4.0}, {"branch": 3, "at": "q = (0, 1/5, 1/9)", "equivalent_wavevectors": 4, "frequency_cm-1": 55, "speed_km_per_s": 5.0, "lifetime_ps": 13, "percent_of_heat": 4.0}, {"branch": 3, "at": "q = (0, 0, 1/9)", "equivalent_wavevectors": 2, "frequency_cm-1": 36, "speed_km_per_s": 5.5, "lifetime_ps": 21, "percent_of_heat": 3.6}, {"branch": 2, "at": "q = (1/7, 1/5, 1/9)", "equivalent_wavevectors": 8, "frequency_cm-1": 38, "speed_km_per_s": 2.7, "lifetime_ps": 18, "percent_of_heat": 2.9}], "heat_capacity_weighted_anharmonic_linewidth_percent_of_frequency": 4.2, "cubic_forces_at_classical_thermal_displacements_percent_of_harmonic": 15, "four_phonon_percent_of_heat_carrying_phonons_scattering": 19, "tunnelling_percent_of_conductivity": 17}, "ground_state": {"method": "r²SCAN", "program": "our DFT code", "energy_above_hull_meV_per_atom": 0, "magnetic_order_without_4f_moments": "none"}, "notes_on_the_results": {"notes": ["The conductivity would be 21% higher without four-phonon scattering, and unchanged in the relaxation-time approximation.", "Our own correction for the longest sound waves, which phono3py's mesh samples poorly, gives 17% of the conductivity.", "The grains' walls are taken to scatter every phonon. The conductivity in grains includes 0.47 W/(m K) of tunnelling, which was calculated again with the walls' scattering added to the modes' widths.", "Tunnelling isn't calculated again for the mean values without four-phonon scattering and with one isotope of each element, but is held at 0.47 W/(m K).", "By the fitted force constants, the lowest optical mode at Γ is 77 cm⁻¹, with 44% of its kinetic energy on Tm, 31% on La and 25% on O (25% on O2); and the lowest mode of the waves that double the cell, at q = (1/2, 0, 1/2), is 37 cm⁻¹, moving the atoms mostly along b, with 56% of its kinetic energy on La, 23% on Tm and 21% on O (20% on O2). Under 40 cm⁻¹ the fit can be off by tens of cm⁻¹, and can hide a weak instability. A mode can be low because its atoms are heavy, so these shares needn't show which atom is held most loosely.", "At 300 K its phonons are strongly damped. Heat then also shifts their frequencies, which is left out, and can change the value by a third or more.", "A separate calculation of its harmonic spectrum, by frozen waves, found no imaginary mode at its own wavevectors.", "The remaining notes are on the crystal's structure and ground state.", "Learned potentials relaxed some other structures of this formula and put them higher, and DFT didn't calculate them, so one may still be lower."]}, "run_times": {"this_property": ["Drawing of randomly displaced supercells: 2 s on 4 vCPUs (Intel Xeon).", "Our DFT code, r²SCAN single point, 67 runs: from 15 s (60 atoms, 4 k-points) to 7.3 min (100 atoms, 6 k-points) on 4 vCPUs, summing to 60 min.", "Our DFT code, r²SCAN single point, 7 runs: from 11 s (80 atoms, 3 k-points) to 38 s (100 atoms, 6 k-points) on 16 vCPUs, summing to 2.4 min.", "Our DFT code, r²SCAN DFPT permittivity and Born charges with their ground state (20 atoms, 36 k-points, 144-point k-mesh for the field's response in a reduced basis): 9.3 min on 4 vCPUs (Intel Xeon Platinum 8488C).", "phono3py and FourPhonon, phonon Boltzmann transport with three-phonon scattering and randomly sampled four-phonon processes, after a fit of force constants to given forces (20 atoms, 315 three-phonon q-points): 4.8 min on 16 vCPUs (Intel Xeon).", "Together these used 6.5 vCPU-hours."]}}